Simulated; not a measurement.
{"formula": "NiCo2Te4", "space_group": "C2/m", "property": "magnetic ground state among collinear orders", "method": {"name": "r²SCAN", "program": "dft", "known_error": "On metals of V to Ni other than oxides and halides in our tests, it told rightly whether a magnet has a net moment or is an antiferromagnet in 82 of 96, made strong magnets' net moments 14% too large on average, and gave moments to 13 of 22 that have no magnetic order. Its competing phases and elements may have used any of our builds. Put on one zero, their energies agreed within 0.13 meV per atom in nine of ten, but about one magnetic run in fifty ended in another state."}, "notes": ["The moments are spins alone, and a site's is that within a sphere whose radius is about 0.4 of its atom's shortest bond.", "A label such as Te2 counts that element's sites, in the structure's order.", "The values with spin–orbit coupling rest on a further run, with no atom moved and the spins started along c. All the others leave it out.", "Plain r²SCAN's moments in the antiferromagnetic metals that we tested were about right where the measured ones are large, but 1 to 2 μB too high where those are about 2 μB or less. Plain r²SCAN also gives moments, small or large, to many metals that have no magnetic order.", "r²SCAN puts the magnetic metals Cr, Fe and Co too low in energy beside many of their compounds, so this crystal's energy above the hull may be too high."], "caution": "Some of these results are doubtful; see the notes after them.", "values": {"magnetic_order": "antiferromagnetic", "kind_of_order_is_decided_in_this_method": true, "net_moment_μB_per_formula_unit": 0.0, "site_moments_μB": {"Ni": [0.49, -0.49], "Co": [0.35, -0.35], "Te2": [0.04, -0.04]}, "with_spin_orbit": {"sizes_of_spin_moments_μB": {"Ni": 0.48, "Co": 0.33}}, "without_it_on_the_same_k_points": {"sizes_of_spin_moments_μB": {"Ni": 0.49, "Co": 0.31}}, "list_of_orders": [{"order": "the ground state's order (spins opposed in all of the Co–Ni pairs at 2.76 Å, all of the Co–Co pairs at 3.72 Å, all of the Ni–Ni pairs at 6.62 Å, none at 6.64 Å and all at 6.68 Å)", "energy_meV_per_magnetic_atom": -6.1}, {"order": "spins opposed in all of the Co–Ni pairs at 2.76 Å, none of the Co–Co pairs at 3.72 Å, all of the Ni–Ni pairs at 6.62 Å, all at 6.64 Å and none at 6.68 Å (0.2 μB on Co)", "energy_meV_per_magnetic_atom": -3.5}, {"order": "spins opposed in none of the Ni–Ni pairs at 6.62 Å, all at 6.64 Å and all at 6.68 Å (0.1 μB on Co)", "energy_meV_per_magnetic_atom": -3.4}, {"order": "no moments", "energy_meV_per_magnetic_atom": 0}]}, "structure": {"cell": {"a": 12.717, "b": 3.885, "c": 6.656, "beta": 121}, "sites": [["Ni", "2a", 0, 0, 0], ["Co", "4i", 0.2539, 0, 0.264], ["Te", "4i", 0.1304, 0, 0.467], ["Te", "4i", 0.3663, 0, 0.0306]], "relaxed_in": "r²SCAN", "starting_structure": "a calculated one from the Alexandria database"}, "ground_state": {"method": "r²SCAN", "program": "dft", "energy_above_hull_meV_per_atom": 59}, "notes_on_the_results": {"notes": ["By their coarse meshes of k-points, the list's energies can be several meV off.", "Another structure of this formula, one built by analogy with a form of NiCo₂S₄, in space group Fd-3m, lies 59 meV per atom below the crystal.", "Spins are opposed in all of the Co–Ni pairs at 2.77 Å and in all of the Co–Co pairs at 3.74 Å. The spins form alternating (101) layers, 2.1 Å apart. DFT often gives a metal weak moments that the real one lacks, so this one's may not be real.", "This is the lowest state found from 18 collinear starts. The list's distances and energies, per Ni or Co atom, are from rougher runs with fewer k-points, on the structure relaxed from parallel spins. With the two compared states relaxed and with the full k-points, this state lies 6.4 meV per Ni or Co atom below parallel spins. The list leaves out further states, from −2.2 up."]}}